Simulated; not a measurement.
{"formula": "AcNiRuO6", "space_group": "P312", "property": "Bader charges", "method": {"name": "r²SCAN+U (U = 2.4 eV on Ni), with Bader's analysis of the density", "program": "our DFT code", "known_error": "In our tests on over 100 crystals, our DFT code's and VASP's mean charges of an element differed by 0.01 e in the median, and by about 0.3 e at most, in perchlorates, where our DFT code's match a calculation with all the electrons."}, "notes": ["A Bader charge is not an oxidation state: in a salt it's usually smaller, and in an alloy it also counts how the atoms share the space.", "Our own script averages the atoms' charges, and gives any maximum of the density on a bond between two like atoms of a non-metal or metalloid to those atoms.", "The values leave out spin–orbit coupling.", "The remaining notes are on the crystal's structure and ground state.", "The magnetic orders were compared without spin–orbit coupling, which is strong on Ru, and can change which is lowest.", "r²SCAN+U can choose the wrong magnetic order, or give one to a crystal that really has none."], "caution": "The crystal's structure or ground state is in some doubt; see the notes after the results.", "values": {"mean_charges_e": {"Ni": 1.57, "Ac": 2.42, "Ru": 2.14, "O": -1.02}, "mean_basin_volumes_Å3": {"Ni": 6.7, "Ac": 22.2, "Ru": 9.9, "O": 13.3}}, "structure": {"cell": {"a": 5.047, "c": 5.38}, "sites": [["Ni", "1a", 0, 0, 0], ["Ac", "1d", "1/3", "2/3", 0.5], ["Ru", "1e", "2/3", "1/3", 0], ["O", "6l", 0.3227, 0.0378, 0.8028]], "relaxed_in": "r²SCAN+U (U = 2.4 eV on Ni)", "starting_structure": "a calculated one from the Alexandria database"}, "ground_state": {"method": "r²SCAN+U", "program": "our DFT code", "energy_above_hull_meV_per_atom": 23, "magnetic_order": "antiferromagnetic"}, "notes_on_the_results": {"notes": ["The remaining notes are on the crystal's structure and ground state.", "The crystal has moments on Ru, which has no U, and in our tests on such compounds the gap in r²SCAN+U was typically a third of HSE06's."]}, "run_times": {"this_property": ["Our DFT code, r²SCAN+U single point with Bader charges (18 atoms, 256 k-points, spin-polarised): 34 s on 16 vCPUs (Intel Xeon)."]}}